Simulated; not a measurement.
{"formula": "SrNi2Fe2O7", "space_group": "I4/mmm", "property": "altermagnetism and spin splitting", "method": {"name": "r²SCAN+U (U = 2.4 eV on Ni and 2.5 eV on Fe)", "program": "dft", "known_error": "Its classing of a given order agreed with a second analysis for all 137 antiferromagnets in our tests, so it is as sure as the calculated order and structure."}, "notes": ["The remaining notes are on the crystal's structure and ground state.", "r²SCAN+U can choose the wrong magnetic order, or give one to a crystal that really has none."], "caution": "The crystal's structure or ground state is in some doubt; see the notes after the results.", "values": {"is_altermagnet": false, "largest_spin_moment_within_a_sphere_μB": 3.59}, "structure": {"cell": {"a": 4.025, "c": 15.767}, "sites": [["Sr", "2a", 0, 0, 0], ["Ni", "4d", 0, 0.5, 0.25], ["Fe", "4e", 0, 0, 0.3832], ["O", "2b", 0, 0, 0.5], ["O", "4e", 0, 0, 0.2601], ["O", "8g", 0, 0.5, 0.1229]], "relaxed_in": "r²SCAN+U (U = 2.4 eV on Ni and 2.5 eV on Fe)", "starting_structure": "a calculated one from the Alexandria database"}, "ground_state": {"method": "r²SCAN+U", "program": "dft", "energy_above_hull_meV_per_atom": 90, "magnetic_order": "antiferromagnetic"}, "notes_on_the_results": {"notes": ["In the calculated order, spins are opposed in half of the Ni–Ni pairs at 2.85 Å and in 1/4 of the Fe–Ni pairs at 2.91 Å. The real crystal's pattern can be another.", "It isn't an altermagnet, since a translation takes one spin's atoms to the other's, which makes the two spins' bands the same at every k-point. None of the orders that were searched is one.", "The remaining notes are on the crystal's structure and ground state.", "In its magnetic order, a distortion strains the crystal by up to 2.6% and shifts atoms by up to 0.06 Å, which is averaged out in the structure that is given.", "The crystal comes out as a metal with its U, which suits insulators: a U favours moments, and an order of charges or orbitals that would open a gap can be missed."]}}